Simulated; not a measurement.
{"formula": "NiAuO2", "space_group": "P6_3/mmc", "property": "band gap", "method": {"name": "HSE06, without phonons or spin–orbit coupling", "program": "dft", "known_error": "In our tests HSE06 left no gap in two magnets that are measured to have one of about 1 eV or more."}, "notes": ["The calculation keeps the crystal's symmetry, so it could miss a gap that needs orbitals or charges to order, or atoms to pair.", "The remaining notes are on the crystal's structure and ground state.", "r²SCAN+U can choose the wrong magnetic order, or give one to a crystal that really has none."], "caution": "The crystal's structure or ground state is in some doubt; see the notes after the results.", "values": {"band_gap_eV": 0.0, "sizes_of_the_largest_moments_within_atomic_spheres_μB": {"Ni": 1.41, "Au": 0.17}}, "structure": {"cell": {"a": 2.981, "c": 12.027}, "sites": [["Ni", "2a", 0, 0, 0], ["Au", "2c", "1/3", "2/3", 0.25], ["O", "4f", "1/3", "2/3", 0.0837]], "relaxed_in": "r²SCAN+U (U = 2.4 eV on Ni)", "starting_structure": "a calculated one from the Materials Project"}, "ground_state": {"method": "r²SCAN+U", "program": "dft", "energy_above_hull_meV_per_atom": 0, "band_gap_eV": 0.0, "band_gap_with_spin_orbit_eV": 0.0, "magnetic_order": "ferromagnetic"}, "notes_on_the_results": {"notes": ["It isn't counted as a half-metal in HSE06: the minority spin has a gap of 2.84 eV, but the Fermi level lies at or beyond its lower edge.", "The remaining notes are on the crystal's structure and ground state.", "The crystal comes out as a metal with its U, which suits insulators: a U favours moments, and an order of charges or orbitals that would open a gap can be missed."]}, "run_times": {"this_property": ["HSE06 single point with band energies, 2 runs (8 atoms, 243 k-points, bands at 9 k-points, spin-polarised): 4.0 min each on 16 vCPUs (AMD EPYC).", "PBEsol+U single point, 2 runs (8 atoms, 50 k-points, spin-polarised): 5 to 9 s each on 4 vCPUs (AMD EPYC).", "PBEsol+U search for the lowest filling of the orbitals (8 atoms, 50 k-points, spin-polarised, light settings): 11 s on 4 vCPUs (AMD EPYC).", "Together these used 2.1 vCPU-hours."]}}